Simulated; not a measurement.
{"formula": "NaP5", "space_group": "Pnma", "property": "dielectric response", "method": {"name": "r²SCAN perturbation theory, at 0 K", "program": "dft", "known_error": "In our tests against measurements, in r²SCAN, electronic permittivities of main-group and closed-shell compounds were typically 4% too high (65 crystals)."}, "notes": ["The indices and the reflectance, at normal incidence, hold well below the gap and above the vibrations, and the polarisability is by Clausius and Mossotti's relation. A single permittivity is a mean over directions, and the single index and the reflectance follow from the mean electronic permittivity. The principal indices are listed lowest first, and the birefringence is their spread.", "Tensors have x along a and y in the plane of a and b, and a Born tensor is that of the atom at its site's listed position, with a row for each direction of the field. An element's sites are numbered in the structure's order.", "The listed frequencies are harmonic, at Γ and transverse, with each degenerate set given once, and a negative one is imaginary. Stability away from Γ wasn't calculated.", "The remaining notes are on the crystal's structure and ground state.", "The measured crystal that matches it was made under high pressure, and may be only metastable at normal pressure.", "The gap in r²SCAN is typically 20 to 30% too narrow, by our tests."], "caution": "Some of these results are doubtful; see the notes after them.", "structure": {"cell": {"a": 10.988, "b": 6.54, "c": 7.042}, "sites": [["Na", "4c", 0.0745, 0.25, 0.0948], ["P", "4c", 0.1898, 0.25, 0.479], ["P", "4c", 0.3136, 0.25, 0.9336], ["P", "4c", 0.36, 0.25, 0.6329], ["P", "8d", 0.0827, 0.513, 0.5919]], "relaxed_in": "r²SCAN", "starting_structure": "a measured one from the Crystallography Open Database"}, "values": {"static_permittivity": null, "electronic_permittivity": 8.62, "ionic_permittivity": null, "refractive_index": 2.94, "principal_refractive_indices": [2.707, 3.021, 3.066], "birefringence": 0.359, "reflectance_below_the_gap": 0.242, "electronic_polarisability_Å3_per_formula_unit": 21.7, "static_permittivity_tensor": null, "electronic_permittivity_tensor": [[9.13, 0, 0], [0, 9.4, 0], [0, 0, 7.33]], "born_charges_e": [{"site": "Na", "mean": 1.31, "tensor": [[1.35, 0, 0.02], [0, 1.18, 0], [0.06, 0, 1.39]]}, {"site": "P1", "mean": 0.28, "tensor": [[0.69, 0, -0.06], [0, 0.26, 0], [0.78, 0, -0.11]]}, {"site": "P2", "mean": 0.27, "tensor": [[-0.43, 0, 0.75], [0, 0.38, 0], [0, 0, 0.85]]}, {"site": "P3", "mean": -1.19, "tensor": [[-1.12, 0, -0.66], [0, -1.16, 0], [-0.15, 0, -1.3]]}, {"site": "P4", "mean": -0.33, "tensor": [[-0.25, 0.07, 0.47], [0.1, -0.33, -0.18], [-0.12, 0.12, -0.41]]}], "infrared_active_frequencies_cm-1": [-14, 85, 88, 104, 129, 131, 156, 163, 168, 171, 188, 195, 195, 221, 261, 268, 394, 407, 412, 422, 425, 429, 440, 462, 480, 489], "permittivity_that_each_adds": null, "other_optical_frequencies_cm-1": [-9, 73, 74, 75, 86, 101, 106, 110, 120, 135, 136, 147, 150, 150, 151, 159, 188, 195, 203, 220, 235, 237, 248, 279, 281, 389, 390, 391, 391, 413, 421, 426, 426, 432, 432, 439, 448, 448, 464, 465, 473, 485, 497], "highest_polar_longitudinal_frequency_cm-1": 489}, "ground_state": {"method": "r²SCAN", "program": "dft", "energy_above_hull_meV_per_atom": 10, "magnetic_order": "none"}, "notes_on_the_results": {"notes": ["The static permittivity is too unsure to count as a result. A polar vibration, at 14i cm⁻¹, is too near zero to tell whether the crystal would distort, since for such a vibration a real frequency under 26 cm⁻¹ can't be told from an imaginary one. From the electrons and the real vibrations alone, the static permittivity would be 10.5 along a, 9.97 along b and 9.20 along c, with a mean of 9.89. That leaves out a polar vibration that came out imaginary or at zero, so a real crystal's value may be far higher for a field along that vibration's dipole.", "The lowest optical vibration's kinetic energy is 84% Na and 16% P, and the highest one's 100% P.", "The structure's symmetry forbids piezoelectricity."]}, "run_times": {"this_property": ["r²SCAN DFPT Γ-point phonons, permittivity and Born charges with their ground state (24 atoms, 36 k-points, 168-point k-mesh for the density and further k-points of its own for the field's response): 3.5 min on 16 vCPUs (Intel Xeon).", "r²SCAN DFPT Γ-point phonons with their ground state (24 atoms, 120 k-points): 3.0 min on 16 vCPUs (Intel Xeon).", "Together these used 1.7 vCPU-hours."]}}